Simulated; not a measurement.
{"material": "Yb₃Ge₅ on 4H-SiC(0001)", "family": "contacts to silicon carbide", "design": {"semiconductor": "4H-SiC", "face": "(0001)", "contact": "Yb3Ge5"}, "name": "Yb₃Ge₅ on 4H-SiC(0001)", "semiconductor": "4H-SiC", "semiconductor_face": "(0001)", "contact": "Yb3Ge5", "contact_structure": "AlB₂ type with ordered vacancies", "contact_space_group": "P-62m", "spin": "none, so any magnetic order is left out", "terminating_element": null, "segregated_element": null, "method": "Periodic cells of alternating semiconductor and contact, each with two interfaces and its own orientation of the contact, which takes the strain. The learned potential PET-MAD chose each cell's endings and arrangement. Our DFT code then relaxed all but the semiconductor's middle in r²SCAN (PAW, 480 eV). A barrier joins r²SCAN's Fermi level to the bulk's HSE06 band edges through the electrostatic potential in that middle, with spin–orbit coupling in the valence edge. It is the named face's, and the interface energy is the mean of that face's and the opposite one's. The interface energy is against the bulk semiconductor and the strained contact, whose strain energy is the learned potential's, at the chemical potentials given, which are in the middle of any range that is left free, and against the pure element for any added atoms. That with no reservoir has each cell at the potentials that favour it least, of those that the two crystals allow. A relaxation has settled once its forces are under 0.12 eV/Å and the next step promises under 0.03 eV, or once they are under 0.35 eV/Å and two steps have gained under 0.03 eV.", "check_against_measurements": {"summary": "This method failed its comparison with measurements on such contacts. Against 8 published barriers of cleanly laid or reacted contacts on bare 6H-SiC, it was 0.39 eV off (root mean square), and 0.18 eV too high on average. Seven more, on oxygen-covered 3C-SiC, were 0.71 eV too low. Over all 15, the difference between two contacts was 0.51 eV off, which is worse than the 0.41 eV of predicting none, and had the right sign in only 12 of 23 pairs that differ by 0.2 eV or more. Most compounds, and interface energies, are unchecked. The calculated gaps are 0.11 to 0.14 eV under the measured ones in Hara's thesis (Kyoto University). So these values are this method's, and aren't known to be a real contact's.", "properties": {}}, "notes": ["on this polar face the barrier is rough, as the potential's slope in the semiconductor's middle is followed in a straight line to the face", "every interface is clean and at 0 K; the search lets the outer 3 to 4 Å of each crystal mix, which for a reactive metal can take up most or all of the contact, as that may be only 11 Å thick", "the search is short and can miss the lowest arrangement, and the barriers have no image lowering or band bending", "the k-mesh is shifted to leave out the zone's centre, so states at a band's very edge aren't sampled; a negative barrier means that the Fermi level lies in the band, and its size is rough", "VASP supplied the band edges' small steps from the k-mesh to the true extrema, and the spin–orbit shift", "the search could add or remove outer atoms, so the element that meets the contact needn't be the one that usually ends this face"], "caution": "Some of these results are doubtful; see the notes after them.", "electron_barrier_eV": 1.26, "hole_barrier_eV": 1.88, "hse06_band_gap_eV": 3.14, "interface_energy_J_per_m2": 2.01, "interface_energy_with_no_reservoir_J_per_m2": 2.07, "values_are": "means over the cells", "cells_without_a_result": 0, "barrier_standard_error_eV": 0.32, "barrier_standard_error_is": "from these cells' scatter", "chemical_potentials_against_the_elements_eV": {"Si": -0.36, "C": -0.36, "Yb": -0.88, "Ge": -0.53}, "cells": [{"contact_face": "(10-10)", "contact_strains_percent": [2.6, -2.7], "area_angstrom2": 57.4, "formula": "C63Ge26Si63Yb16", "electron_barrier_eV": 1.58, "hole_barrier_eV": 1.56, "interface_energy_J_per_m2": 2.03, "rough_electron_barrier_at_the_opposite_face_eV": 2.41, "k_mesh": [4, 4, 1], "largest_force_eV_per_angstrom": 0.061, "relaxation_settled": false, "thickest_mixed_layer_angstrom": 0.0, "contact_atoms": 42, "contact_atoms_over_3.6_angstrom_from_the_semiconductors": 31, "structure_from_the_learned_potential": {"lattice_angstrom": [[-1.538, 7.991, 0.0], [-6.152, -5.327, 0.0], [-0.644, 0.818, 40.615]], "species": ["Yb", "Ge", "Ge", "Ge", "Ge", "Yb", "Yb", "Yb", "Ge", "C", "C", "C", "C", "C", "C", "C", "Si", "Si", "Si", "Si", "Si", "Si", "Si", "C", "C", "C", "C", "C", "C", "C", "Si", "Si", "Si", "Si", "Si", "Si", "Si", "C", "C", "C", "C", "C", "C", "C", "Si", "Si", "Si", "Si", "Si", "Si", "Si", "C", "C", "C", "C", "C", "C", "C", "Si", "Si", "Si", "Si", "Si", "Si", "Si", "C", "C", "C", "C", "C", "C", "C", "Si", "Si", "Si", "Si", "Si", "Si", "Si", "C", "C", "C", "C", "C", "C", "C", "Si", "Si", "Si", "Si", "Si", "Si", "Si", "C", "C", "C", "C", "C", "C", "C", "Si", "Si", "Si", "Si", "Si", "Si", "Si", "C", "C", "C", "C", "C", "C", "C", "Si", "Si", "Si", "Si", "Si", "Si", "Si", "C", "C", "C", "C", "C", "C", "C", "Si", "Si", "Si", "Si", "Si", "Si", "Si", "Ge", "Ge", "Ge", "Ge", "Ge", "Yb", "Yb", "Yb", "Ge", "Ge", "Yb", "Ge", "Ge", "Ge", "Ge", "Yb", "Yb", "Yb", "Yb", "Ge", "Ge", "Ge", "Ge", "Yb", "Yb", "Ge", "Ge", "Ge", "Ge", "Ge", "Ge", "Yb", "Yb"], "cartesian_positions_angstrom": [[-1.518, 6.385, -14.737], [-5.882, -3.811, -14.472], [-3.097, -1.328, -14.414], [-1.697, 3.211, -14.475], [-4.506, 0.784, -14.371], [-4.474, 3.859, -12.693], [-5.684, -1.465, -12.453], [-1.906, 0.833, -12.4], [-1.601, 6.2, -11.723], [-4.594, -2.659, -10.454], [-1.52, 2.643, -10.464], [-1.577, 7.89, -10.401], [-4.61, 2.701, -10.381], [-6.234, 0.032, -10.376], [-3.017, 5.355, -10.372], [-3.092, 0.016, -10.346], [-6.129, -3.57, -9.905], [-4.62, 4.464, -9.815], [-4.594, -0.879, -9.822], [-3.094, 1.804, -9.817], [-6.103, 1.809, -9.779], [-1.548, 4.36, -9.748], [-1.61, -0.877, -9.704], [-6.148, -3.574, -7.929], [-4.604, 4.458, -7.88], [-4.634, -0.886, -7.889], [-3.073, 1.784, -7.871], [-6.149, 1.778, -7.864], [-1.541, 4.419, -7.85], [-1.545, -0.89, -7.824], [-6.15, 3.557, -7.271], [-6.15, -1.8, -7.27], [-4.609, 0.89, -7.258], [-1.536, 0.898, -7.26], [-1.532, 6.207, -7.25], [-3.084, 3.548, -7.244], [-3.091, -1.771, -7.242], [-1.534, 0.893, -5.348], [-3.08, 3.553, -5.341], [-6.15, -1.784, -5.355], [-1.535, 6.212, -5.344], [-3.082, -1.775, -5.341], [-4.612, 0.885, -5.348], [-6.15, 3.554, -5.356], [-6.149, -3.554, -4.732], [-1.537, 4.435, -4.734], [-4.618, -0.889, -4.731], [-6.149, 1.777, -4.735], [-1.537, -0.886, -4.735], [-3.076, 1.775, -4.732], [-4.616, 4.44, -4.73], [-6.152, -3.552, -2.836], [-1.538, 4.44, -2.836], [-4.614, -0.888, -2.836], [-6.152, 1.776, -2.836], [-1.538, -0.888, -2.836], [-3.076, 1.776, -2.836], [-4.614, 4.44, -2.836], [-4.614, -2.664, -2.205], [-6.152, 0.0, -2.205], [-3.076, 0.0, -2.205], [-4.614, 2.664, -2.205], [0.0, 0.0, -2.205], [-1.538, 2.664, -2.205], [-3.076, 5.327, -2.205], [-4.614, -2.664, -0.312], [-6.152, 0.0, -0.312], [-3.076, 0.0, -0.312], [-4.614, 2.664, -0.312], [0.0, 0.0, -0.312], [-1.538, 2.664, -0.312], [-3.076, 5.327, -0.312], [-6.152, -3.552, 0.312], [-1.538, 4.44, 0.312], [-4.614, -0.888, 0.312], [-6.152, 1.776, 0.312], [-1.538, -0.888, 0.312], [-3.076, 1.776, 0.312], [-4.614, 4.44, 0.312], [-6.152, -3.552, 2.199], [-1.538, 4.44, 2.199], [-4.614, -0.888, 2.199], [-6.152, 1.776, 2.199], [-1.538, -0.888, 2.199], [-3.076, 1.776, 2.199], [-4.614, 4.44, 2.199], [-1.538, 0.888, 2.83], [-3.076, 3.552, 2.83], [-6.152, -1.776, 2.83], [-1.538, 6.215, 2.83], [-3.076, -1.776, 2.83], [-4.614, 0.888, 2.83], [-6.152, 3.552, 2.83], [-1.538, 0.889, 4.728], [-3.075, 3.554, 4.725], [-6.151, -1.779, 4.729], [-1.536, 6.217, 4.728], [-3.073, -1.772, 4.73], [-4.615, 0.89, 4.73], [-6.151, 3.551, 4.729], [-6.15, -3.557, 5.352], [-1.537, 4.441, 5.346], [-4.615, -0.888, 5.349], [-6.154, 1.777, 5.356], [-1.532, -0.885, 5.353], [-3.077, 1.779, 5.345], [-4.613, 4.441, 5.346], [-3.077, 1.783, 7.234], [-4.615, 4.442, 7.234], [-1.539, 4.443, 7.237], [-4.618, -0.886, 7.241], [-1.526, -0.882, 7.248], [-6.149, -3.558, 7.249], [-6.156, 1.778, 7.257], [-3.071, 0.003, 7.849], [-1.533, 2.668, 7.857], [-3.081, 5.33, 7.866], [-4.611, -2.666, 7.864], [-4.617, 2.67, 7.872], [-6.158, 0.002, 7.88], [-7.684, 2.666, 7.91], [-3.065, 0.004, 9.73], [-1.529, 2.672, 9.753], [-3.094, 5.333, 9.753], [-4.617, 2.67, 9.764], [-4.611, -2.667, 9.765], [-6.166, -0.007, 9.792], [-7.672, 2.67, 9.871], [-3.068, 1.779, 10.347], [-4.595, -0.886, 10.351], [-1.566, -0.899, 10.434], [-6.15, -3.51, 10.411], [-1.575, 4.442, 10.411], [-4.616, 4.438, 10.45], [-6.106, 1.753, 10.47], [-3.039, 1.835, 12.704], [-4.399, -0.824, 12.75], [-1.936, 4.286, 12.825], [-5.632, 1.407, 12.932], [-6.264, -2.758, 12.921], [-0.915, -0.573, 13.408], [-4.936, 4.358, 13.616], [-6.108, -0.649, 15.369], [-5.887, -3.928, 15.4], [-3.008, -1.274, 15.501], [-2.884, 1.834, 15.609], [-2.267, 4.253, 17.407], [-5.339, 1.536, 17.451], [-0.605, 2.413, 17.584], [-3.737, -0.348, 17.665], [-5.278, 4.587, 17.648], [-2.213, 7.298, 17.602], [-2.976, 1.962, 19.683], [-6.063, -0.72, 19.717], [-2.958, 5.062, 19.729], [-6.05, 2.361, 19.739], [-3.036, -1.072, 19.964], [-6.122, -3.762, 19.884], [-5.267, 4.576, 21.804], [-2.162, 7.231, 21.895], [-2.05, 3.961, 21.854], [-5.099, 1.305, 21.864], [-3.078, -1.169, 23.837], [-6.021, -3.742, 23.812], [-3.073, 4.92, 23.954], [-5.898, 2.444, 23.995], [-6.068, -0.697, 24.02], [-2.885, 1.832, 23.998]]}, "structure_relaxed_in_r2scan": {"lattice_angstrom": [[-1.538, 7.991, 0.0], [-6.152, -5.327, 0.0], [-0.626, 0.865, 39.737]], "species": ["Yb", "Ge", "Ge", "Ge", "Ge", "Yb", "Yb", "Yb", "Ge", "C", "C", "C", "C", "C", "C", "C", "Si", "Si", "Si", "Si", "Si", "Si", "Si", "C", "C", "C", "C", "C", "C", "C", "Si", "Si", "Si", "Si", "Si", "Si", "Si", "C", "C", "C", "C", "C", "C", "C", "Si", "Si", "Si", "Si", "Si", "Si", "Si", "C", "C", "C", "C", "C", "C", "C", "Si", "Si", "Si", "Si", "Si", "Si", "Si", "C", "C", "C", "C", "C", "C", "C", "Si", "Si", "Si", "Si", "Si", "Si", "Si", "C", "C", "C", "C", "C", "C", "C", "Si", "Si", "Si", "Si", "Si", "Si", "Si", "C", "C", "C", "C", "C", "C", "C", "Si", "Si", "Si", "Si", "Si", "Si", "Si", "C", "C", "C", "C", "C", "C", "C", "Si", "Si", "Si", "Si", "Si", "Si", "Si", "C", "C", "C", "C", "C", "C", "C", "Si", "Si", "Si", "Si", "Si", "Si", "Si", "Ge", "Ge", "Ge", "Ge", "Ge", "Yb", "Yb", "Yb", "Ge", "Ge", "Yb", "Ge", "Ge", "Ge", "Ge", "Yb", "Yb", "Yb", "Yb", "Ge", "Ge", "Ge", "Ge", "Yb", "Yb", "Ge", "Ge", "Ge", "Ge", "Ge", "Ge", "Yb", "Yb"], "cartesian_positions_angstrom": [[-1.551, 6.406, -14.626], [-5.944, -3.825, -14.3], [-3.049, -1.262, -14.22], [-1.699, 3.248, -14.229], [-4.534, 0.765, -14.066], [-4.332, 4.039, -12.468], [-5.745, -1.512, -12.273], [-1.802, 0.846, -12.188], [-1.584, 6.219, -11.722], [-4.58, -2.653, -10.467], [-1.507, 2.652, -10.473], [-1.585, 7.898, -10.4], [-4.616, 2.72, -10.399], [-6.226, 0.032, -10.392], [-3.02, 5.346, -10.392], [-3.077, 0.024, -10.358], [-6.116, -3.565, -9.868], [-4.627, 4.47, -9.757], [-4.572, -0.867, -9.804], [-3.105, 1.821, -9.802], [-6.106, 1.818, -9.771], [-1.548, 4.373, -9.733], [-1.599, -0.892, -9.688], [-6.144, -3.572, -7.924], [-4.604, 4.46, -7.867], [-4.632, -0.883, -7.894], [-3.071, 1.787, -7.879], [-6.148, 1.781, -7.873], [-1.54, 4.421, -7.854], [-1.548, -0.89, -7.825], [-6.15, 3.554, -7.258], [-6.151, -1.794, -7.263], [-4.612, 0.894, -7.258], [-1.536, 0.898, -7.255], [-1.532, 6.21, -7.244], [-3.078, 3.55, -7.236], [-3.09, -1.767, -7.231], [-1.535, 0.893, -5.351], [-3.081, 3.552, -5.341], [-6.149, -1.783, -5.357], [-1.536, 6.212, -5.346], [-3.084, -1.772, -5.34], [-4.612, 0.888, -5.354], [-6.152, 3.554, -5.354], [-6.151, -3.552, -4.728], [-1.536, 4.435, -4.73], [-4.618, -0.886, -4.728], [-6.15, 1.776, -4.732], [-1.537, -0.885, -4.731], [-3.075, 1.775, -4.728], [-4.617, 4.441, -4.726], [-6.152, -3.552, -2.836], [-1.538, 4.44, -2.836], [-4.614, -0.888, -2.836], [-6.152, 1.776, -2.836], [-1.538, -0.888, -2.836], [-3.076, 1.776, -2.836], [-4.614, 4.44, -2.836], [-4.614, -2.664, -2.205], [-6.152, 0.0, -2.205], [-3.076, 0.0, -2.205], [-4.614, 2.664, -2.205], [0.0, 0.0, -2.205], [-1.538, 2.664, -2.205], [-3.076, 5.327, -2.205], [-4.614, -2.664, -0.312], [-6.152, 0.0, -0.312], [-3.076, 0.0, -0.312], [-4.614, 2.664, -0.312], [0.0, 0.0, -0.312], [-1.538, 2.664, -0.312], [-3.076, 5.327, -0.312], [-6.152, -3.552, 0.312], [-1.538, 4.44, 0.312], [-4.614, -0.888, 0.312], [-6.152, 1.776, 0.312], [-1.538, -0.888, 0.312], [-3.076, 1.776, 0.312], [-4.614, 4.44, 0.312], [-6.152, -3.552, 2.199], [-1.538, 4.44, 2.199], [-4.614, -0.888, 2.199], [-6.152, 1.776, 2.199], [-1.538, -0.888, 2.199], [-3.076, 1.776, 2.199], [-4.614, 4.44, 2.199], [-1.538, 0.888, 2.83], [-3.076, 3.552, 2.83], [-6.152, -1.776, 2.83], [-1.538, 6.215, 2.83], [-3.076, -1.776, 2.83], [-4.614, 0.888, 2.83], [-6.152, 3.552, 2.83], [-1.54, 0.885, 4.734], [-3.079, 3.55, 4.732], [-6.155, -1.78, 4.736], [-1.54, 6.212, 4.733], [-3.078, -1.777, 4.737], [-4.619, 0.886, 4.737], [-6.155, 3.546, 4.735], [-6.153, -3.559, 5.36], [-1.542, 4.437, 5.358], [-4.618, -0.892, 5.359], [-6.159, 1.772, 5.363], [-1.536, -0.89, 5.361], [-3.079, 1.775, 5.356], [-4.618, 4.436, 5.356], [-3.08, 1.774, 7.251], [-4.622, 4.433, 7.25], [-1.545, 4.434, 7.256], [-4.621, -0.897, 7.259], [-1.534, -0.894, 7.264], [-6.155, -3.566, 7.267], [-6.162, 1.768, 7.269], [-3.075, -0.008, 7.871], [-1.539, 2.659, 7.876], [-3.091, 5.318, 7.894], [-4.615, -2.678, 7.89], [-4.624, 2.661, 7.89], [-6.162, -0.009, 7.892], [-7.691, 2.654, 7.92], [-3.076, -0.009, 9.761], [-1.539, 2.657, 9.784], [-3.103, 5.31, 9.784], [-4.623, 2.652, 9.781], [-4.615, -2.679, 9.803], [-6.171, -0.024, 9.812], [-7.681, 2.655, 9.895], [-3.085, 1.766, 10.353], [-4.6, -0.898, 10.365], [-1.58, -0.927, 10.486], [-6.155, -3.53, 10.413], [-1.584, 4.433, 10.42], [-4.619, 4.418, 10.531], [-6.111, 1.739, 10.471], [-3.079, 1.845, 12.72], [-4.36, -0.866, 12.777], [-1.922, 4.318, 12.859], [-5.664, 1.409, 12.972], [-6.244, -2.809, 12.997], [-0.852, -0.513, 13.314], [-4.866, 4.319, 13.606], [-5.988, -0.718, 15.287], [-5.788, -4.003, 15.31], [-2.812, -1.335, 15.356], [-2.718, 1.792, 15.502], [-2.335, 4.412, 16.969], [-5.332, 1.688, 17.035], [-0.609, 2.492, 17.395], [-3.732, -0.283, 17.408], [-5.319, 4.706, 17.488], [-2.218, 7.4, 17.504], [-2.979, 2.03, 19.25], [-6.062, -0.621, 19.272], [-2.97, 5.103, 19.357], [-6.02, 2.434, 19.368], [-3.097, -0.955, 19.856], [-6.159, -3.619, 19.8], [-5.154, 4.517, 21.384], [-2.038, 7.166, 21.412], [-1.896, 3.871, 21.348], [-4.976, 1.248, 21.385], [-3.066, -1.059, 23.094], [-6.08, -3.686, 23.074], [-2.973, 4.988, 23.331], [-5.912, 2.426, 23.422], [-6.01, -0.683, 23.488], [-2.907, 1.908, 23.484]]}}, {"contact_face": "(11-21)", "contact_strains_percent": [3.4, -1.6], "area_angstrom2": 65.5, "formula": "C72Ge24Si72Yb15", "electron_barrier_eV": 0.94, "hole_barrier_eV": 2.2, "interface_energy_J_per_m2": 2.0, "rough_electron_barrier_at_the_opposite_face_eV": 2.55, "k_mesh": [4, 4, 1], "largest_force_eV_per_angstrom": 0.053, "relaxation_settled": true, "thickest_mixed_layer_angstrom": 0.0, "contact_atoms": 39, "contact_atoms_over_3.6_angstrom_from_the_semiconductors": 24, "structure_from_the_learned_potential": {"lattice_angstrom": [[-1.538, 7.991, 0.0], [-7.689, -2.664, 0.0], [1.669, -1.407, 37.1]], "species": ["Yb", "Yb", "Yb", "Ge", "Ge", "Yb", "Yb", "Yb", "Ge", "Ge", "Ge", "Ge", "C", "C", "C", "C", "C", "C", "C", "C", "Si", "Si", "Si", "Si", "Si", "Si", "Si", "Si", "C", "C", "C", "C", "C", "C", "C", "C", "Si", "Si", "Si", "Si", "Si", "Si", "Si", "Si", "C", "C", "C", "C", "C", "C", "C", "C", "Si", "Si", "Si", "Si", "Si", "Si", "Si", "Si", "C", "C", "C", "C", "C", "C", "C", "C", "Si", "Si", "Si", "Si", "Si", "Si", "Si", "Si", "C", "C", "C", "C", "C", "C", "C", "C", "Si", "Si", "Si", "Si", "Si", "Si", "Si", "Si", "C", "C", "C", "C", "C", "C", "C", "C", "Si", "Si", "Si", "Si", "Si", "Si", "Si", "Si", "C", "C", "C", "C", "C", "C", "C", "C", "Si", "Si", "Si", "Si", "Si", "Si", "Si", "Si", "C", "C", "C", "C", "C", "C", "C", "C", "Si", "Si", "Si", "Si", "Si", "Si", "Si", "Si", "C", "C", "C", "C", "C", "C", "C", "C", "Si", "Si", "Si", "Si", "Si", "Si", "Si", "Si", "Ge", "Ge", "Ge", "Ge", "Ge", "Yb", "Yb", "Yb", "Ge", "Yb", "Yb", "Yb", "Ge", "Ge", "Ge", "Ge", "Ge", "Ge", "Ge", "Yb", "Yb", "Yb", "Ge", "Ge", "Ge", "Ge", "Ge"], "cartesian_positions_angstrom": [[-3.17, 0.488, -15.363], [-6.688, 4.908, -15.278], [-1.075, 3.995, -15.116], [-7.898, -1.644, -14.912], [-3.713, 5.653, -14.824], [-6.114, -0.016, -12.797], [-3.969, 3.612, -12.535], [-2.046, 6.889, -12.543], [-7.131, 2.807, -12.484], [-1.427, 2.163, -12.44], [-3.183, 0.429, -12.33], [-6.573, 5.217, -12.309], [-3.098, 5.331, -10.483], [-7.671, 2.677, -10.457], [-1.538, 2.634, -10.405], [-3.094, 0.013, -10.372], [-6.171, 5.327, -10.361], [-1.552, 7.978, -10.322], [-4.611, 2.672, -10.302], [-6.162, -0.001, -10.315], [-1.555, 4.447, -9.909], [-6.133, 1.765, -9.807], [-7.67, -0.911, -9.797], [-4.651, -0.869, -9.786], [-3.086, 7.082, -9.781], [-4.601, 4.45, -9.77], [-7.724, 4.436, -9.774], [-3.093, 1.795, -9.762], [-1.533, 4.437, -7.939], [-4.609, -0.892, -7.866], [-3.089, 7.094, -7.866], [-6.158, 1.781, -7.866], [-4.614, 4.451, -7.859], [-7.685, 4.428, -7.863], [-3.068, 1.771, -7.854], [-7.697, -0.892, -7.86], [-7.694, 0.888, -7.272], [-1.54, 6.202, -7.271], [-3.065, 3.557, -7.269], [-4.62, 0.889, -7.252], [-6.156, -1.779, -7.254], [-6.148, 3.546, -7.248], [-1.533, 0.881, -7.246], [-4.618, 6.217, -7.237], [-1.538, 0.883, -5.34], [-3.071, 3.553, -5.357], [-6.151, -1.777, -5.348], [-7.693, 0.889, -5.353], [-1.537, 6.209, -5.357], [-4.614, 6.215, -5.337], [-4.615, 0.886, -5.346], [-6.149, 3.552, -5.342], [-7.69, -0.888, -4.735], [-1.537, 4.438, -4.734], [-4.615, -0.889, -4.731], [-6.154, 1.774, -4.735], [-7.69, 4.438, -4.736], [-3.072, 7.1, -4.732], [-3.076, 1.775, -4.736], [-4.611, 4.437, -4.732], [-7.69, -0.888, -2.836], [-1.538, 4.44, -2.836], [-4.614, -0.888, -2.836], [-6.152, 1.776, -2.836], [-7.69, 4.44, -2.836], [-3.076, 7.103, -2.836], [-3.076, 1.776, -2.836], [-4.614, 4.44, -2.836], [-6.152, 0.0, -2.205], [-7.69, 2.664, -2.205], [-3.076, 0.0, -2.205], [-4.614, 2.664, -2.205], [-6.152, 5.327, -2.205], [0.0, 0.0, -2.205], [-1.538, 2.664, -2.205], [-3.076, 5.327, -2.205], [-6.152, 0.0, -0.312], [-7.69, 2.664, -0.312], [-3.076, 0.0, -0.312], [-4.614, 2.664, -0.312], [-6.152, 5.327, -0.312], [0.0, 0.0, -0.312], [-1.538, 2.664, -0.312], [-3.076, 5.327, -0.312], [-7.69, -0.888, 0.312], [-1.538, 4.44, 0.312], [-4.614, -0.888, 0.312], [-6.152, 1.776, 0.312], [-7.69, 4.44, 0.312], [-3.076, 7.103, 0.312], [-3.076, 1.776, 0.312], [-4.614, 4.44, 0.312], [-7.69, -0.888, 2.199], [-1.538, 4.44, 2.199], [-4.614, -0.888, 2.199], [-6.152, 1.776, 2.199], [-7.69, 4.44, 2.199], [-3.076, 7.103, 2.199], [-3.076, 1.776, 2.199], [-4.614, 4.44, 2.199], [-1.538, 0.888, 2.83], [-3.076, 3.552, 2.83], [-6.152, -1.776, 2.83], [-7.69, 0.888, 2.83], [-1.538, 6.215, 2.83], [-4.614, 6.215, 2.83], [-4.614, 0.888, 2.83], [-6.152, 3.552, 2.83], [-1.538, 0.895, 4.735], [-3.073, 3.553, 4.726], [-6.15, -1.775, 4.726], [-7.682, 0.892, 4.734], [-1.542, 6.22, 4.717], [-4.618, 6.215, 4.735], [-4.614, 0.89, 4.732], [-6.15, 3.545, 4.734], [-7.68, -0.884, 5.349], [-1.536, 4.447, 5.334], [-4.618, -0.882, 5.352], [-6.143, 1.772, 5.371], [-7.694, 4.436, 5.334], [-3.079, 7.107, 5.342], [-3.082, 1.779, 5.351], [-4.611, 4.432, 5.349], [-1.537, 4.454, 7.216], [-7.698, 4.437, 7.216], [-3.083, 7.112, 7.231], [-4.618, -0.878, 7.256], [-3.084, 1.778, 7.254], [-7.673, -0.881, 7.249], [-4.609, 4.427, 7.249], [-6.134, 1.769, 7.298], [-1.535, 2.676, 7.818], [-6.158, 5.323, 7.82], [-3.076, 5.34, 7.852], [-3.072, 0.0, 7.879], [-1.544, 7.99, 7.852], [-7.688, 2.666, 7.856], [-6.147, -0.006, 7.933], [-4.602, 2.668, 7.932], [-1.539, 2.69, 9.672], [-6.171, 5.319, 9.676], [-3.06, -0.009, 9.784], [-1.549, 7.989, 9.744], [-3.077, 5.345, 9.744], [-7.692, 2.67, 9.751], [-4.595, 2.673, 9.952], [-6.151, -0.018, 9.953], [-4.632, 4.532, 10.4], [-7.779, -0.914, 10.401], [-2.975, 1.754, 10.419], [-4.545, -0.96, 10.423], [-1.549, 4.445, 10.33], [-7.697, 4.452, 10.335], [-6.191, 1.801, 10.507], [-3.054, 7.096, 10.47], [-1.471, 1.527, 12.522], [-5.134, 5.842, 12.53], [-6.706, 2.095, 12.906], [-7.253, 4.445, 12.732], [-1.326, 4.062, 12.727], [-6.195, -0.667, 13.444], [-4.053, 3.028, 13.429], [-2.504, 6.778, 13.596], [-4.082, 0.58, 15.553], [-6.872, 2.191, 16.17], [-4.88, 5.705, 16.261], [-1.221, 1.366, 16.313], [-3.896, 2.853, 16.657], [-5.958, -0.702, 16.688], [-2.054, 4.213, 15.452], [-7.772, 5.007, 15.463], [-0.382, -1.572, 16.708], [-7.125, 0.297, 18.717], [-5.345, 3.388, 18.647], [-4.101, 0.617, 18.998], [-2.175, 4.18, 19.002], [-7.805, 5.095, 18.964], [-1.125, 1.242, 19.426], [-4.696, 5.714, 19.354], [-7.895, 2.748, 21.031], [-4.505, -1.524, 21.269], [-2.463, 1.964, 21.382]]}, "structure_relaxed_in_r2scan": {"lattice_angstrom": [[-1.538, 7.991, 0.0], [-7.689, -2.664, 0.0], [1.706, -1.412, 36.321]], "species": ["Yb", "Yb", "Yb", "Ge", "Ge", "Yb", "Yb", "Yb", "Ge", "Ge", "Ge", "Ge", "C", "C", "C", "C", "C", "C", "C", "C", "Si", "Si", "Si", "Si", "Si", "Si", "Si", "Si", "C", "C", "C", "C", "C", "C", "C", "C", "Si", "Si", "Si", "Si", "Si", "Si", "Si", "Si", "C", "C", "C", "C", "C", "C", "C", "C", "Si", "Si", "Si", "Si", "Si", "Si", "Si", "Si", "C", "C", "C", "C", "C", "C", "C", "C", "Si", "Si", "Si", "Si", "Si", "Si", "Si", "Si", "C", "C", "C", "C", "C", "C", "C", "C", "Si", "Si", "Si", "Si", "Si", "Si", "Si", "Si", "C", "C", "C", "C", "C", "C", "C", "C", "Si", "Si", "Si", "Si", "Si", "Si", "Si", "Si", "C", "C", "C", "C", "C", "C", "C", "C", "Si", "Si", "Si", "Si", "Si", "Si", "Si", "Si", "C", "C", "C", "C", "C", "C", "C", "C", "Si", "Si", "Si", "Si", "Si", "Si", "Si", "Si", "C", "C", "C", "C", "C", "C", "C", "C", "Si", "Si", "Si", "Si", "Si", "Si", "Si", "Si", "Ge", "Ge", "Ge", "Ge", "Ge", "Yb", "Yb", "Yb", "Ge", "Yb", "Yb", "Yb", "Ge", "Ge", "Ge", "Ge", "Ge", "Ge", "Ge", "Yb", "Yb", "Yb", "Ge", "Ge", "Ge", "Ge", "Ge"], "cartesian_positions_angstrom": [[-3.15, 0.501, -15.174], [-6.776, 4.928, -14.976], [-1.177, 3.975, -14.877], [-7.914, -1.629, -14.606], [-3.741, 5.704, -14.608], [-6.11, 0.08, -12.653], [-3.951, 3.711, -12.365], [-2.065, 6.893, -12.409], [-7.19, 2.846, -12.474], [-1.479, 2.212, -12.443], [-3.197, 0.372, -12.312], [-6.54, 5.292, -12.264], [-3.093, 5.333, -10.495], [-7.662, 2.686, -10.442], [-1.528, 2.631, -10.411], [-3.097, 0.01, -10.357], [-6.173, 5.335, -10.329], [-1.552, 7.981, -10.347], [-4.609, 2.67, -10.339], [-6.162, -0.002, -10.325], [-1.544, 4.451, -9.892], [-6.136, 1.769, -9.793], [-7.67, -0.91, -9.786], [-4.653, -0.865, -9.759], [-3.093, 7.083, -9.76], [-4.606, 4.461, -9.743], [-7.719, 4.441, -9.754], [-3.09, 1.788, -9.754], [-1.531, 4.436, -7.938], [-4.609, -0.89, -7.859], [-3.084, 7.095, -7.865], [-6.155, 1.782, -7.873], [-4.611, 4.448, -7.857], [-7.689, 4.433, -7.859], [-3.067, 1.775, -7.861], [-7.697, -0.892, -7.868], [-7.691, 0.887, -7.271], [-1.538, 6.202, -7.263], [-3.061, 3.555, -7.263], [-4.619, 0.891, -7.249], [-6.157, -1.773, -7.247], [-6.152, 3.546, -7.245], [-1.532, 0.886, -7.244], [-4.619, 6.22, -7.233], [-1.538, 0.883, -5.343], [-3.07, 3.553, -5.355], [-6.152, -1.776, -5.345], [-7.693, 0.89, -5.357], [-1.538, 6.209, -5.355], [-4.613, 6.214, -5.337], [-4.615, 0.889, -5.346], [-6.149, 3.553, -5.344], [-7.691, -0.886, -4.734], [-1.536, 4.438, -4.732], [-4.615, -0.887, -4.73], [-6.154, 1.776, -4.733], [-7.689, 4.439, -4.733], [-3.074, 7.1, -4.73], [-3.075, 1.775, -4.734], [-4.611, 4.438, -4.73], [-7.69, -0.888, -2.836], [-1.538, 4.44, -2.836], [-4.614, -0.888, -2.836], [-6.152, 1.776, -2.836], [-7.69, 4.44, -2.836], [-3.076, 7.103, -2.836], [-3.076, 1.776, -2.836], [-4.614, 4.44, -2.836], [-6.152, 0.0, -2.205], [-7.69, 2.664, -2.205], [-3.076, 0.0, -2.205], [-4.614, 2.664, -2.205], [-6.152, 5.327, -2.205], [0.0, 0.0, -2.205], [-1.538, 2.664, -2.205], [-3.076, 5.327, -2.205], [-6.152, 0.0, -0.312], [-7.69, 2.664, -0.312], [-3.076, 0.0, -0.312], [-4.614, 2.664, -0.312], [-6.152, 5.327, -0.312], [0.0, 0.0, -0.312], [-1.538, 2.664, -0.312], [-3.076, 5.327, -0.312], [-7.69, -0.888, 0.312], [-1.538, 4.44, 0.312], [-4.614, -0.888, 0.312], [-6.152, 1.776, 0.312], [-7.69, 4.44, 0.312], [-3.076, 7.103, 0.312], [-3.076, 1.776, 0.312], [-4.614, 4.44, 0.312], [-7.69, -0.888, 2.199], [-1.538, 4.44, 2.199], [-4.614, -0.888, 2.199], [-6.152, 1.776, 2.199], [-7.69, 4.44, 2.199], [-3.076, 7.103, 2.199], [-3.076, 1.776, 2.199], [-4.614, 4.44, 2.199], [-1.538, 0.888, 2.83], [-3.076, 3.552, 2.83], [-6.152, -1.776, 2.83], [-7.69, 0.888, 2.83], [-1.538, 6.215, 2.83], [-4.614, 6.215, 2.83], [-4.614, 0.888, 2.83], [-6.152, 3.552, 2.83], [-1.534, 0.891, 4.74], [-3.072, 3.548, 4.732], [-6.147, -1.778, 4.732], [-7.681, 0.889, 4.739], [-1.54, 6.216, 4.722], [-4.615, 6.21, 4.74], [-4.611, 0.886, 4.738], [-6.148, 3.543, 4.739], [-7.678, -0.887, 5.355], [-1.534, 4.444, 5.34], [-4.614, -0.886, 5.359], [-6.141, 1.769, 5.372], [-7.692, 4.433, 5.34], [-3.076, 7.103, 5.349], [-3.078, 1.774, 5.359], [-4.609, 4.428, 5.355], [-1.532, 4.445, 7.226], [-7.692, 4.43, 7.226], [-3.074, 7.101, 7.242], [-4.61, -0.886, 7.267], [-3.076, 1.77, 7.268], [-7.672, -0.888, 7.258], [-4.606, 4.423, 7.258], [-6.132, 1.764, 7.308], [-1.53, 2.67, 7.838], [-6.154, 5.316, 7.838], [-3.069, 5.33, 7.868], [-3.061, -0.01, 7.901], [-1.537, 7.982, 7.868], [-7.687, 2.661, 7.867], [-6.141, -0.018, 7.933], [-4.594, 2.663, 7.934], [-1.528, 2.675, 9.705], [-6.158, 5.31, 9.704], [-3.043, -0.021, 9.809], [-1.533, 7.98, 9.756], [-3.066, 5.327, 9.755], [-7.688, 2.661, 9.768], [-4.586, 2.664, 9.958], [-6.139, -0.028, 9.955], [-4.612, 4.521, 10.417], [-7.759, -0.933, 10.417], [-2.975, 1.736, 10.442], [-4.531, -0.958, 10.443], [-1.545, 4.436, 10.343], [-7.69, 4.444, 10.344], [-6.183, 1.79, 10.506], [-3.037, 7.079, 10.529], [-1.44, 1.515, 12.584], [-5.111, 5.808, 12.586], [-6.681, 2.075, 12.922], [-7.253, 4.446, 12.768], [-1.329, 4.048, 12.768], [-6.178, -0.67, 13.31], [-4.05, 3.012, 13.288], [-2.5, 6.77, 13.516], [-4.0, 0.531, 15.261], [-6.977, 2.258, 15.994], [-4.995, 5.669, 15.954], [-1.243, 1.482, 15.974], [-4.02, 2.853, 16.336], [-6.026, -0.586, 16.389], [-2.144, 4.307, 15.351], [-7.896, 5.054, 15.343], [-0.606, -1.435, 16.586], [-7.162, 0.498, 18.519], [-5.489, 3.352, 18.402], [-4.096, 0.619, 18.541], [-2.308, 4.108, 18.634], [-7.802, 5.249, 18.617], [-1.146, 1.292, 18.983], [-4.714, 5.706, 18.956], [-7.773, 2.673, 20.274], [-4.526, -1.389, 20.788], [-2.571, 1.951, 20.91]]}}], "notes_on_the_results": {"notes": ["the relaxation of cell 1 stopped before it had settled, so those values aren't a fully relaxed interface's", "the search could add or remove atoms at the chemical potentials given, as if from a reservoir, and the interface energy includes what that gained; had the two crystals been their only source, with pure elements left over, the same cells would give 2.07 J/m², or less if those elements reacted in turn", "the learned potential has this contact's own cell up to 6% from r²SCAN's, so its choice of cells, and the strain energy that the interface energy rests on, are less sure"]}, "run_times": ["structure search with the learned potential PET-MAD, 2 runs (168 to 183 atoms): 709 to 938 s each on 16 vCPUs (AMD EPYC).", "r²SCAN relaxation in our DFT code, 2 runs (168 to 183 atoms): 2,179 to 4,314 s each on 16 vCPUs (AMD EPYC).", "r²SCAN single point in our DFT code, 2 runs (168 to 183 atoms): 2,318 to 2,425 s each on 16 vCPUs (AMD EPYC)."]}